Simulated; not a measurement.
{"material": "amorphous Hf₄₆Al₂₉Sc₁₃Si₁₂ oxide", "family": "amorphous high-κ oxides", "design": {"base": "Hf", "second": "Al", "second_percent": 29, "third": "Sc", "third_percent": 13, "fourth": "Si", "fourth_percent": 12, "nitrogen": 0}, "nominal_atomic_percent": {"Al": 10.39, "Hf": 16.49, "O": 64.16, "Sc": 4.66, "Si": 4.3}, "method": "One cell of this glass, which learned potentials quenched from the melt and DFT then relaxed. One cell's values scatter about the glass's. Springs kept the hot anions from pairing. So fast a quench leaves more disorder than a real glass has, and the composition may really crystallise or unmix. VASP then calculated the cells in r²SCAN+rVV10 at one k-point, without spin. A cell counts as relaxed if no force is over 0.15 eV/Å. A learned potential proposes how the ions follow a strain or a field, and directions in which it slides are pinned. That can leave one cell's modulus a fifth too high. The moduli are Voigt's averages, an upper bound. Neighbours are counted within 1.32 times the cation's usual distance to its three nearest anions, and their means are over the cations. The mean bond length averages each kind of bond's median. The formation energy is from the elements' crystals and molecules, whose runs had their own cutoff and k-meshes, with no correction. The electrons' responses are plain r²SCAN's. The spectrum is of independent electrons on a finer mesh, with the empty bands raised by HSE06's shift. Tauc's line is fitted where α is 30,000 to 200,000 per cm, and no gap is given where it ends well below the cells' lowest transitions. The index is at 633 nm, from ε∞ in a finite field, with that spectrum's dispersion.", "check_against_measurements": {"summary": "Against measurements on dense films and bulk glasses of oxides and oxynitrides, this method's mean error, and its root-mean-square error in a change, were: density 1% low and 5% (45 cases); Young's modulus 18% low and 21% (29 cases); index 1% high and 3% (34 cases); dielectric constant κ 3% low and 37% (76 cases); Tauc gap 13% low and 23% (31 cases, and 1 with no value). Over amorphous materials of all sorts, they were 1% high and 2% for 50 bond lengths, and 1% high and 13% for 53 coordination numbers. No formation energy or thermal conductivity was compared.", "properties": {"density": {"bar": "met", "least_change_taken_as_resolved": "12%"}, "Young's modulus": {"bar": "missed, with an error in a change of 21% (23% among films), against a bar of 11% and 64% for predicting no change", "least_change_taken_as_resolved": "26%"}, "refractive index": {"bar": "missed, with an error in a change of 4.1% among films, against a bar of 3.5% and 19% for predicting no change", "least_change_taken_as_resolved": "7%"}, "dielectric constant κ": {"bar": "missed, with an error in a change of 37% (45% among films), against a bar of 15% and 90% for predicting no change", "least_change_taken_as_resolved": "57%"}, "Tauc gap": {"bar": "missed, with an error in a change of 23%, against a bar of 9% and 39% for predicting no change", "least_change_taken_as_resolved": "26%"}, "mean bond length": {"bar": "missed, with an error in a change of 2.7% among films, against a bar of 2% and 22% for predicting no change", "least_change_taken_as_resolved": "4%"}, "mean coordination number": {"bar": "missed, with an error in a change of 13% (15% among films), against a bar of 10% and 69% for predicting no change", "least_change_taken_as_resolved": "17%"}}}, "atoms_in_the_cell": {"Al": 11, "Hf": 17, "O": 66, "Sc": 5, "Si": 4}, "density_g_per_cm3": 6.29, "youngs_modulus_gpa": 151.933, "mean_coordination": 5.541, "mean_bond_length_angstrom": 2.005, "formation_energy_ev_per_atom": -3.506, "bulk_modulus_gpa": 115.423, "shear_modulus_gpa": 59.321, "failures": [], "structure_from_the_learned_potential": {"cubic_cell_side_angstrom": 10.777, "positions_angstrom": {"Al": [[8.503, 2.557, 6.546], [7.516, 1.274, 1.093], [1.216, 10.591, 4.466], [0.816, 8.957, 1.714], [9.919, 6.981, 6.152], [3.481, 1.245, 2.991], [2.17, 2.899, 8.755], [10.188, 0.8, 2.271], [3.241, 8.888, 3.49], [0.797, 0.34, 7.749], [10.216, 3.103, 0.148]], "Hf": [[4.966, 9.321, 1.2], [10.107, 6.034, 2.218], [7.549, 3.878, 9.921], [4.392, 3.547, 0.267], [1.87, 0.78, 0.132], [5.926, 6.83, 9.939], [8.463, 9.381, 8.579], [5.44, 8.983, 7.325], [5.447, 3.569, 7.626], [2.912, 5.913, 8.041], [2.862, 6.538, 0.919], [6.952, 7.754, 4.06], [9.442, 10.34, 5.742], [3.835, 1.323, 6.041], [5.023, 0.657, 9.455], [4.31, 4.94, 4.668], [8.304, 8.877, 1.346]], "O": [[2.941, 4.101, 3.566], [0.83, 2.329, 9.972], [7.47, 5.654, 0.128], [6.379, 5.186, 8.699], [7.452, 3.1, 7.825], [9.108, 8.985, 10.309], [3.124, 8.557, 5.193], [1.363, 6.242, 2.235], [1.363, 10.363, 9.233], [4.861, 5.569, 0.553], [8.084, 9.439, 4.626], [1.876, 8.389, 0.522], [1.537, 9.306, 3.298], [2.887, 6.062, 5.884], [4.985, 1.643, 4.124], [10.384, 0.343, 3.981], [4.576, 7.133, 8.153], [5.23, 10.39, 5.784], [3.708, 4.129, 8.713], [6.628, 8.296, 0.405], [9.72, 0.097, 7.8], [1.238, 4.383, 8.129], [9.246, 8.477, 6.856], [6.397, 3.464, 1.212], [10.492, 2.425, 1.823], [0.436, 10.591, 1.225], [2.146, 1.722, 1.926], [0.589, 7.429, 5.326], [4.046, 3.291, 6.026], [5.028, 1.573, 7.619], [8.529, 2.3, 0.058], [10.119, 8.099, 1.914], [4.519, 2.209, 1.842], [2.622, 4.369, 0.751], [5.78, 2.748, 9.69], [3.876, 7.832, 2.277], [6.221, 0.292, 0.349], [2.51, 0.945, 4.505], [6.426, 9.317, 2.804], [6.638, 10.272, 8.435], [5.759, 5.032, 6.227], [8.066, 1.016, 5.758], [5.796, 4.022, 3.553], [8.005, 7.115, 2.457], [8.67, 0.059, 1.724], [2.105, 1.603, 7.446], [9.58, 4.083, 9.383], [8.494, 6.343, 5.112], [6.282, 7.728, 5.958], [3.988, 10.325, 2.783], [3.67, 10.491, 0.052], [3.342, 2.006, 9.937], [10.132, 2.92, 7.086], [2.298, 6.531, 9.75], [10.544, 4.697, 0.909], [10.473, 5.03, 4.008], [1.979, 7.776, 7.513], [4.303, 7.989, 10.544], [8.278, 3.7, 5.271], [5.542, 6.411, 3.651], [7.059, 1.595, 2.808], [8.369, 4.747, 2.835], [7.101, 7.759, 8.424], [0.76, 10.32, 6.13], [4.0, 9.952, 8.319], [9.765, 5.655, 7.301]], "Sc": [[6.597, 0.17, 4.361], [2.642, 8.723, 9.414], [7.126, 6.201, 6.978], [1.458, 3.801, 2.288], [6.619, 5.379, 2.045]], "Si": [[2.09, 7.532, 5.899], [5.79, 2.614, 2.817], [10.375, 4.266, 7.949], [8.897, 4.8, 4.357]]}}, "structure_relaxed_by_dft": {"cubic_cell_side_angstrom": 10.764, "positions_angstrom": {"Al": [[8.492, 2.543, 6.539], [7.513, 1.271, 1.091], [1.215, 10.582, 4.471], [0.818, 8.946, 1.722], [9.908, 6.972, 6.136], [3.474, 1.254, 2.992], [2.172, 2.891, 8.745], [10.182, 0.808, 2.277], [3.247, 8.883, 3.492], [0.797, 0.342, 7.741], [10.207, 3.101, 0.141]], "Hf": [[4.95, 9.311, 1.192], [10.067, 6.032, 2.191], [7.548, 3.873, 9.91], [4.368, 3.549, 0.263], [1.869, 0.778, 0.137], [5.916, 6.824, 9.934], [8.447, 9.375, 8.564], [5.426, 8.963, 7.313], [5.441, 3.567, 7.621], [2.897, 5.898, 8.025], [2.849, 6.534, 0.913], [6.951, 7.742, 4.064], [9.434, 10.322, 5.733], [3.841, 1.312, 6.031], [5.027, 0.661, 9.434], [4.312, 4.93, 4.674], [8.284, 8.876, 1.365]], "O": [[2.946, 4.095, 3.557], [0.837, 2.331, 9.964], [7.462, 5.653, 0.133], [6.373, 5.178, 8.697], [7.451, 3.101, 7.818], [9.063, 9.006, 10.308], [3.136, 8.543, 5.196], [1.344, 6.241, 2.225], [1.361, 10.356, 9.225], [4.845, 5.57, 0.56], [8.096, 9.418, 4.603], [1.878, 8.392, 0.523], [1.539, 9.295, 3.306], [2.878, 6.05, 5.875], [4.98, 1.646, 4.119], [10.373, 0.348, 3.985], [4.563, 7.12, 8.142], [5.226, 10.373, 5.769], [3.712, 4.128, 8.716], [6.606, 8.26, 0.443], [9.706, 0.1, 7.79], [1.244, 4.373, 8.118], [9.23, 8.453, 6.852], [6.389, 3.457, 1.21], [10.473, 2.434, 1.822], [0.437, 10.579, 1.235], [2.135, 1.719, 1.936], [0.583, 7.42, 5.298], [4.053, 3.29, 6.018], [5.033, 1.573, 7.606], [8.527, 2.29, 0.055], [10.1, 8.097, 1.906], [4.51, 2.202, 1.829], [2.603, 4.365, 0.749], [5.776, 2.74, 9.68], [3.862, 7.823, 2.27], [6.227, 0.28, 0.347], [2.51, 0.943, 4.507], [6.413, 9.309, 2.812], [6.622, 10.267, 8.414], [5.76, 5.043, 6.228], [8.051, 1.006, 5.753], [5.78, 4.022, 3.545], [7.993, 7.099, 2.456], [8.665, 0.067, 1.735], [2.112, 1.598, 7.439], [9.571, 4.072, 9.361], [8.5, 6.326, 5.091], [6.301, 7.72, 5.966], [3.989, 10.319, 2.779], [3.667, 10.482, 0.044], [3.338, 2.006, 9.921], [10.125, 2.902, 7.069], [2.294, 6.527, 9.732], [10.513, 4.699, 0.887], [10.48, 4.986, 3.971], [1.958, 7.757, 7.5], [4.294, 7.986, 10.52], [8.272, 3.689, 5.268], [5.532, 6.406, 3.655], [7.051, 1.592, 2.802], [8.353, 4.74, 2.828], [7.085, 7.757, 8.427], [0.767, 10.294, 6.133], [3.987, 9.951, 8.293], [9.758, 5.64, 7.279]], "Sc": [[6.595, 0.161, 4.341], [2.636, 8.712, 9.391], [7.138, 6.186, 6.985], [1.435, 3.81, 2.309], [6.593, 5.384, 2.049]], "Si": [[2.081, 7.521, 5.886], [5.785, 2.613, 2.801], [10.368, 4.253, 7.929], [8.902, 4.777, 4.344]]}}, "run_times": ["melt and quench on the learned potential PET-MAD-S 1.6 (with VASP's single points, to correct its pressure), 6 runs (98 to 103 atoms): 6,088 to 6,883 s each on 4 vCPUs (AMD EPYC).", "r²SCAN+rVV10 relaxation in VASP, 6 runs (98 to 103 atoms): 338 to 1,543 s each on 16 vCPUs (AMD EPYC, Intel Xeon).", "r²SCAN response to a field in VASP, 4 runs (98 to 103 atoms): 1,117 to 2,321 s each on 16 vCPUs (AMD EPYC, Intel Xeon).", "r²SCAN+rVV10 force constants in VASP, 4 runs (98 to 103 atoms): 706 to 1,194 s each on 16 vCPUs (AMD EPYC, Intel Xeon).", "r²SCAN+rVV10 elastic constants in VASP, 6 runs (98 to 103 atoms): 1,019 to 1,922 s each on 16 vCPUs (AMD EPYC, Intel Xeon).", "HSE06 levels in VASP, 4 runs (98 to 103 atoms): 182 to 231 s each on 16 vCPUs (AMD EPYC).", "r²SCAN optical spectrum in VASP, 4 runs (98 to 103 atoms): 528 to 851 s each on 16 vCPUs (AMD EPYC, Intel Xeon)."]}